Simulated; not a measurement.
{"formula": "La3BiO7", "space_group": "Cmcm", "property": "band gap", "method": {"name": "HSE06, without phonons or spin–orbit coupling, but for the values that name the coupling", "program": "dft", "known_error": "In our tests on 150 semiconductors to which it gave 1 to 4 eV, HSE06 missed the measured gap by 0.3 eV on average, and was up to about 1 eV too narrow in ionic ones."}, "notes": ["The change that spin–orbit coupling makes to the gap is from HSE06 made self-consistent with it.", "Coordinates of k are in the reciprocal axes of the conventional cell."], "structure": {"cell": {"a": 11.244, "b": 7.741, "c": 7.941}, "sites": [["La", "4a", 0, 0, 0], ["La", "8g", 0.229, 0.2903, 0.25], ["Bi", "4b", 0, 0.5, 0], ["O", "4c", 0, 0.4086, 0.25], ["O", "8g", 0.1312, 0.021, 0.25], ["O", "16h", 0.1284, 0.3075, 0.535]], "relaxed_in": "r²SCAN", "starting_structure": "a guess, made by putting other elements into another crystal's structure, and relaxing or resizing it with learned potentials"}, "values": {"band_gap_eV": 2.82, "gap_type": "indirect", "valence_top_at": "zone-boundary point k = (1, 0, 0)", "conduction_bottom_at": "Γ", "least_direct_gap_eV": 3.12, "least_direct_gap_at": "Γ", "band_gap_with_spin_orbit_eV": 2.85, "least_direct_gap_with_spin_orbit_eV": 3.12}, "ground_state": {"method": "r²SCAN", "program": "dft", "energy_above_hull_meV_per_atom": 10, "band_gap_eV": 1.91, "band_gap_with_spin_orbit_eV": 1.94, "magnetic_order": "none"}, "notes_on_the_results": {"notes": ["The remaining notes are on the crystal's structure and ground state.", "The crystal lies 10 meV per atom above another structure of this formula, one from Alexandria in space group Cmcm too but with its atoms arranged differently."]}, "run_times": {"this_property": ["HSE06 single point (22 atoms, 36 k-points): 26 s on 16 vCPUs (AMD EPYC).", "HSE06 single point with band energies (22 atoms, 3×3×3 k-mesh, bands at 1 k-point): 23 s on 16 vCPUs (AMD EPYC).", "HSE06+SOC single point with band energies (22 atoms, 3×3×3 k-mesh, bands at 1 k-point): 3.1 min on 16 vCPUs (AMD EPYC).", "Together these used 62 vCPU-minutes."]}}